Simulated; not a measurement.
{"formula": "Pa5PuN6", "space_group": "C2/m", "property": "band gap", "method": {"name": "HSE06, without phonons or spin–orbit coupling", "program": "dft", "known_error": "In our tests HSE06 left no gap in two magnets that are measured to have one of about 1 eV or more."}, "notes": ["The calculation keeps the crystal's symmetry, so it could miss a gap that needs orbitals or charges to order, or atoms to pair.", "The remaining notes are on the crystal's structure and ground state.", "Few compounds of Pa have been made, so a missing competing phase is likelier than usual.", "A partly filled 5f shell has several states in r²SCAN, and a calculation can end in one that is up to 0.1 eV per atom above the lowest, with another gap and another ranking of the magnetic orders. In our tests, r²SCAN's volumes for metals with moments on plutonium ran from 6% too small to 10% too large.", "The ground state's moments on plutonium are the spins alone, without the orbital moments that spin–orbit coupling brings. The real moments on plutonium, and their order, may be quite different, and in many such metals they vanish.", "DFT can miss strong correlation in the 5f bands of protactinium and plutonium, so the real states at the Fermi level may be quite different.", "r²SCAN can give a metal moments that are too large, or that the real one lacks, and can choose the wrong order."], "structure": {"cell": {"a": 6.063, "b": 10.495, "c": 6.048, "beta": 109.51}, "sites": [["Pa", "2a", 0, 0, 0], ["Pa", "4g", 0, 0.3356, 0], ["Pa", "4h", 0, 0.1674, 0.5], ["Pu", "2d", 0, 0.5, 0.5], ["N", "4i", 0.2409, 0, 0.75], ["N", "8j", 0.2432, 0.1694, 0.2443]], "relaxed_in": "r²SCAN", "starting_structure": "a calculated one from the Alexandria database"}, "values": {"band_gap_eV": 0.0}, "ground_state": {"method": "r²SCAN", "program": "dft", "energy_above_hull_meV_per_atom": 7, "band_gap_eV": 0.0, "band_gap_with_spin_orbit_eV": 0.0, "magnetic_order": "ferromagnetic"}, "notes_on_the_results": {"notes": ["Neither spin has a gap at the Fermi level in HSE06."]}, "run_times": {"this_property": ["HSE06 single point with band energies, 2 runs (12 atoms, 100 k-points, bands at 12 k-points, spin-polarised): 9.5 to 52 min each on 16 vCPUs.", "PBEsol+U single point, 4 runs (12 atoms, 20 k-points, spin-polarised): 25 s to 1.9 min each on 4 vCPUs (Intel Xeon), summing to 4.9 min.", "PBEsol+U search for the lowest filling of the orbitals (12 atoms, 20 k-points, spin-polarised, light settings): 5.5 min on 4 vCPUs (Intel Xeon).", "Together these used 17 vCPU-hours."]}}